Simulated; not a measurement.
{"formula": "LaIr2Ge2", "space_group": "P4/nmm", "property": "Mössbauer parameters", "of": {"nucleus": "193Ir"}, "method": {"name": "r²SCAN", "program": "dft", "known_error": "These runs use's own PAW data, which differ from the ground state's."}, "notes": ["Spin–orbit coupling is left out, which can move the gradients at and beside Ir. In our tests it moved some heavy elements' by next to nothing, and Bi's in Bi₂Se₃ by over half."], "structure": {"origin_choice": 2, "cell": {"a": 4.292, "c": 10.151}, "sites": [["La", "2c", 0.25, 0.25, 0.2562], ["Ir", "2a", 0.75, 0.25, 0], ["Ir", "2c", 0.25, 0.25, 0.6266], ["Ge", "2b", 0.75, 0.25, 0.5], ["Ge", "2c", 0.25, 0.25, 0.8706]], "relaxed_in": "r²SCAN", "starting_structure": "a calculated one from the Materials Project"}, "values": {"sites": {"Ir1": {"isomer_shift_mm_per_s": -0.5, "quadrupole_splitting_mm_per_s": 1.01, "Vzz_1e21_V_per_m2": 6.55, "asymmetry": 0, "Vzz_axis": "along c"}, "Ir2": {"isomer_shift_mm_per_s": 0.72, "quadrupole_splitting_mm_per_s": -0.86, "Vzz_1e21_V_per_m2": -5.6, "asymmetry": 0, "Vzz_axis": "along c (towards a neighbouring Ge)"}}, "mean_isomer_shift_mm_per_s": 0.11}, "ground_state": {"method": "r²SCAN", "program": "dft", "energy_above_hull_meV_per_atom": 0, "magnetic_order": "none"}, "notes_on_the_results": {"notes": ["The parameters are for atoms at rest. Velocities are for the γ ray of 73 keV. The splitting has the sign of eQVzz, for the ground level's tabulated quadrupole moment Q of +751 mb (Stone, IAEA, INDC(NDS)-0833, 2021). A site's number counts its element's sites in the structure's order.", "By Löwdin's projections in the DFT code, Ir1's d orbitals hold 8.08 electrons, and dxy + dx²−y² − (dxz + dyz)/2 − dz² is −0.21, with z along the axis of Vzz; Ir2's d orbitals hold 8.11 electrons, and dxy + dx²−y² − (dxz + dyz)/2 − dz² is −0.07, with z along the axis of Vzz. These counts move charge from anions to cations, so they compare only between sites with like neighbours, and to about 0.03 electron. A positive imbalance makes Vzz more positive, but uneven p orbitals, which aren't counted, often outweigh it.", "The isomer shift is against Ir metal, from the density at the nucleus by a straight line that is fitted to the measured shifts of 7 sites. So few sites make the known error itself unsure, and five of them are complex ions, which we calculated in salts of our own choice."]}, "run_times": {"this_property": ["r²SCAN single point with electric field gradients (10 atoms, 2,250 k-points): 2.3 min on 4 vCPUs (Intel Xeon).", "r²SCAN single point with electric field gradients on a coarser k-mesh as a check (10 atoms, 968 k-points): 57 s on 4 vCPUs (Intel Xeon).", "r²SCAN single point (10 atoms, 486 k-points): 23 s on 4 vCPUs (AMD EPYC).", "Together these used 14 vCPU-minutes."]}}